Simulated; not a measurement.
{"formula": "BiMgS2Cl", "space_group": "C2/m", "property": "orbital make-up of the electronic states", "method": {"name": "r²SCAN, with Löwdin's projections of the states", "program": "our DFT code", "known_error": "In our tests on 61 crystals, our DFT code and VASP agreed within 0.05 eV on a centre and 1 point on a share nine times in ten, but another choice of orbitals often changes a share by 10 to 60% of itself, and typically moves a centre by 0.1 eV, or by 0.3 for an early metal's d and 0.7 for a metal's p."}, "notes": ["Our DFT code projects the states on free atoms' orbitals, made orthogonal by Löwdin's method, and our own script averages over energy, so counts and shares are approximate.", "A shell's centre is the mean energy of the middle 80% of its filled states, over all its element's atoms, and its marks are the means around their 10% and 90% points. Its count includes its share of the bonds, so a formally empty shell has one too.", "Energies are from the valence-band top, and states are counted down to −17 eV. A shell may have gaps between its marks, so its centre is a mean and needn't be a level. Weight in a distant band can pull a mark far out, and the centre too.", "The shares of the highest filled and the lowest empty state are means over any states that are degenerate with them. Those within 0.3 eV can differ, since a flatter band nearby can outweigh that state.", "The rest of the states lies in shells that aren't named, such as most elements' outer s, or in no orbital, as between the atoms. Most metals' empty p shells aren't projected on, so their neighbours' counts and shares take in part of that weight.", "These states are calculated without spin–orbit coupling, which would split Bi 6p.", "The remaining notes are on the crystal's structure and ground state.", "Without spin–orbit coupling, the gap in r²SCAN of a compound of Pb, Bi or Po can be far wider than the real one, as it is in PbTe and Bi₂Te₃.", "With spin–orbit coupling a gap in r²SCAN is usually too narrow, so it needn't be nearer the real one than the gap without."], "structure": {"cell": {"a": 12.543, "b": 3.865, "c": 9.508, "beta": 89.78}, "sites": [["Bi", "4i", 0.2835, 0, 0.2016], ["Mg", "2a", 0, 0, 0], ["Mg", "2c", 0, 0, 0.5], ["S", "4i", 0.0736, 0, 0.7515], ["S", "4i", 0.3626, 0, 0.9488], ["Cl", "4i", 0.3734, 0, 0.5624]], "relaxed_in": "r²SCAN", "starting_structure": "a calculated one from the Open Quantum Materials Database"}, "values": {"filled_shells": {"Bi 6s": {"electrons_per_atom": 1.9, "centre_eV": -9.68, "lower_mark_eV": -13.3, "upper_mark_eV": -3.5}, "Bi 6p": {"electrons_per_atom": 2.2, "centre_eV": null, "lower_mark_eV": null, "upper_mark_eV": -1.3}, "S 3p": {"electrons_per_atom": 4.9, "centre_eV": -1.96, "lower_mark_eV": -4.3, "upper_mark_eV": -0.5}, "Cl 3p": {"electrons_per_atom": 5.7, "centre_eV": -2.36, "lower_mark_eV": -3.8, "upper_mark_eV": -1.3}}, "shares_within_0.3_eV_of_the_valence_band_top_percent": {"S 3p": 82, "Bi 6s": 7, "Bi 6p": 5, "Cl 3p": 4, "the rest": 2}, "shares_within_0.3_eV_of_the_conduction_band_bottom_percent": {"Bi 6p": 63, "S 3p": 16, "Cl 3p": 2, "Bi 6s": 2, "the rest": 17}, "shares_of_the_highest_filled_state_percent": {"S 3p": 74, "Bi 6p": 12, "Bi 6s": 7, "Cl 3p": 5, "the rest": 2}, "shares_of_the_lowest_empty_state_percent": {"Bi 6p": 67, "S 3p": 8, "Cl 3p": 2, "Bi 6s": 1, "the rest": 21}}, "ground_state": {"method": "r²SCAN", "program": "our DFT code", "energy_above_hull_meV_per_atom": 0, "magnetic_order": "none"}, "notes_on_the_results": {"notes": ["Part of Bi 6p lies far down, among the s bands, which pull its lower mark down to −11.9 eV, and can pull its centre too, which comes out at −3.82 eV, so neither is given as a value."]}, "run_times": {"this_property": ["Our DFT code, r²SCAN single point with density of states (10 atoms, 147 k-points, 1,350-point k-mesh for the density of states): 36 s on 16 vCPUs (Intel Xeon)."]}}